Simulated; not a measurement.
{"material": "amorphous Si₅₂Y₄₀B₈ oxynitride with 51% N", "family": "silicate glasses and oxynitrides", "design": {"base": "Si", "second": "Y", "second_percent": 40, "third": "B", "third_percent": 8, "fourth": null, "fourth_percent": 0, "nitrogen": 51}, "nominal_atomic_percent": {"B": 3.33, "N": 29.77, "O": 28.6, "Si": 21.65, "Y": 16.65}, "method": "One cell of this glass, which learned potentials quenched from the melt and DFT then relaxed. One cell's values scatter about the glass's. Springs kept the hot anions from pairing. So fast a quench leaves more disorder than a real glass has, and the composition may really crystallise or unmix. VASP then calculated the cells in r²SCAN+rVV10 at one k-point, without spin. A cell counts as relaxed if no force is over 0.15 eV/Å. A learned potential proposes how the ions follow a strain or a field, and directions in which it slides are pinned. That can leave one cell's modulus a fifth too high. The moduli are Voigt's averages, an upper bound. Neighbours are counted within 1.32 times the cation's usual distance to its three nearest anions, and their means are over the cations. The mean bond length averages each kind of bond's median. The formation energy is from the elements' crystals and molecules, whose runs had their own cutoff and k-meshes, with no correction. The electrons' responses are plain r²SCAN's. The spectrum is of independent electrons on a finer mesh, with the empty bands raised by HSE06's shift. Tauc's line is fitted where α is 30,000 to 200,000 per cm, and no gap is given where it ends well below the cells' lowest transitions. The index is at 633 nm, from ε∞ in a finite field, with that spectrum's dispersion.", "check_against_measurements": {"summary": "Against measurements on dense films and bulk glasses of oxides and oxynitrides, this method's mean error, and its root-mean-square error in a change, were: density 1% low and 5% (45 cases); Young's modulus 18% low and 21% (29 cases); index 1% high and 3% (34 cases); dielectric constant κ 3% low and 37% (76 cases); Tauc gap 13% low and 23% (31 cases, and 1 with no value). Over amorphous materials of all sorts, they were 1% high and 2% for 50 bond lengths, and 1% high and 13% for 53 coordination numbers. No formation energy or thermal conductivity was compared.", "properties": {"density": {"bar": "met", "least_change_taken_as_resolved": "12%"}, "Young's modulus": {"bar": "missed, with an error in a change of 21% (23% among films), against a bar of 11% and 64% for predicting no change", "least_change_taken_as_resolved": "26%"}, "refractive index": {"bar": "missed, with an error in a change of 4.1% among films, against a bar of 3.5% and 19% for predicting no change", "least_change_taken_as_resolved": "7%"}, "dielectric constant κ": {"bar": "missed, with an error in a change of 37% (45% among films), against a bar of 15% and 90% for predicting no change", "least_change_taken_as_resolved": "45%"}, "Tauc gap": {"bar": "missed, with an error in a change of 23%, against a bar of 9% and 39% for predicting no change", "least_change_taken_as_resolved": "26%"}, "mean bond length": {"bar": "missed, with an error in a change of 2.7% among films, against a bar of 2% and 22% for predicting no change", "least_change_taken_as_resolved": "4%"}, "mean coordination number": {"bar": "missed, with an error in a change of 13% (15% among films), against a bar of 10% and 69% for predicting no change", "least_change_taken_as_resolved": "17%"}}}, "caution": "Some of these results are doubtful; see the notes after them.", "atoms_in_the_cell": {"B": 3, "N": 30, "O": 29, "Si": 22, "Y": 17}, "density_g_per_cm3": 3.933, "youngs_modulus_gpa": 133.956, "mean_coordination": 4.833, "mean_bond_length_angstrom": 2.035, "formation_energy_ev_per_atom": -2.341, "bulk_modulus_gpa": 114.682, "shear_modulus_gpa": 51.311, "failures": [], "structure_from_the_learned_potential": {"cubic_cell_side_angstrom": 10.883, "positions_angstrom": {"B": [[3.665, 3.373, 0.176], [0.51, 3.753, 10.61], [5.763, 2.113, 5.252]], "N": [[9.347, 3.912, 7.191], [6.958, 2.529, 5.003], [8.894, 9.774, 7.43], [10.646, 10.869, 3.456], [4.431, 1.925, 5.13], [9.502, 0.052, 10.397], [2.768, 8.829, 2.084], [0.883, 2.652, 3.078], [6.634, 7.191, 9.81], [8.981, 5.613, 1.614], [6.311, 6.031, 7.203], [10.353, 7.767, 8.533], [1.47, 6.133, 3.242], [3.181, 3.297, 1.512], [4.39, 10.402, 3.693], [6.504, 7.244, 1.955], [0.819, 4.542, 0.862], [0.854, 9.938, 7.378], [4.625, 10.467, 9.163], [10.459, 1.419, 6.323], [0.653, 2.286, 0.035], [8.502, 5.394, 9.363], [4.235, 5.865, 2.964], [4.11, 2.454, 10.063], [2.004, 0.691, 5.085], [6.249, 9.007, 7.059], [8.97, 2.727, 9.79], [10.584, 8.082, 5.658], [8.714, 8.097, 3.299], [8.821, 2.081, 1.44]], "O": [[6.574, 5.058, 3.719], [1.546, 7.33, 10.801], [6.308, 2.721, 1.798], [2.947, 7.331, 5.066], [9.54, 5.849, 4.764], [6.204, 9.299, 0.315], [6.119, 4.4, 9.396], [7.577, 10.368, 5.061], [6.571, 0.863, 0.009], [5.864, 7.409, 4.737], [1.756, 9.83, 10.52], [8.797, 8.05, 0.612], [4.221, 0.03, 0.904], [0.087, 4.398, 9.42], [3.838, 8.245, 7.812], [9.519, 3.299, 4.661], [4.259, 7.336, 0.265], [8.111, 7.434, 5.962], [2.258, 0.587, 2.377], [3.77, 4.698, 10.449], [0.271, 8.556, 1.669], [3.374, 4.767, 5.088], [1.955, 1.472, 7.687], [0.814, 3.998, 6.022], [4.09, 10.498, 6.478], [4.011, 4.112, 7.745], [1.882, 6.326, 7.743], [7.442, 0.157, 2.462], [7.11, 0.734, 7.401]], "Si": [[4.572, 3.858, 9.222], [1.655, 8.74, 0.831], [7.232, 1.411, 1.413], [3.745, 0.309, 5.049], [6.893, 5.842, 8.871], [8.301, 7.128, 1.93], [9.251, 7.483, 4.784], [10.349, 8.935, 7.186], [9.379, 4.053, 8.858], [7.446, 10.219, 6.68], [3.456, 10.349, 2.266], [2.914, 6.022, 4.082], [4.723, 9.607, 7.711], [5.773, 6.405, 3.311], [6.56, 7.477, 6.34], [5.376, 10.634, 10.648], [1.055, 0.536, 6.611], [1.491, 3.004, 1.556], [9.765, 1.663, 0.036], [5.789, 7.665, 0.291], [1.11, 0.993, 3.512], [10.353, 3.087, 6.072]], "Y": [[10.857, 6.035, 6.916], [9.564, 9.995, 1.685], [8.304, 8.874, 9.491], [6.432, 9.394, 3.491], [2.753, 3.017, 6.291], [7.749, 4.554, 5.547], [2.828, 5.974, 1.174], [3.796, 6.264, 6.875], [10.332, 6.435, 10.691], [2.601, 0.819, 9.72], [7.774, 4.07, 0.487], [4.806, 3.538, 3.202], [1.223, 8.413, 3.829], [9.077, 1.052, 8.209], [8.868, 1.207, 4.193], [1.82, 8.309, 8.753], [10.601, 4.702, 3.102]]}}, "structure_relaxed_by_dft": {"cubic_cell_side_angstrom": 10.875, "positions_angstrom": {"B": [[3.7, 3.294, 0.215], [0.524, 3.738, 10.603], [5.735, 2.102, 5.291]], "N": [[9.33, 3.917, 7.175], [6.898, 2.576, 4.976], [8.883, 9.797, 7.375], [10.554, 0.04, 3.491], [4.396, 1.916, 5.153], [9.489, 0.037, 10.376], [2.861, 8.763, 2.034], [0.895, 2.646, 3.09], [6.683, 7.262, 9.778], [9.012, 5.6, 1.608], [6.324, 6.036, 7.193], [10.35, 7.785, 8.498], [1.483, 6.141, 3.269], [3.2, 3.172, 1.533], [4.352, 10.408, 3.687], [6.513, 7.181, 1.908], [0.852, 4.526, 0.861], [0.864, 9.939, 7.373], [4.626, 10.431, 9.165], [10.456, 1.434, 6.341], [0.645, 2.269, 0.041], [8.514, 5.409, 9.346], [4.24, 5.842, 2.956], [4.144, 2.428, 10.042], [1.979, 0.672, 5.082], [6.218, 8.989, 7.027], [8.976, 2.731, 9.778], [10.586, 8.101, 5.629], [8.683, 8.101, 3.276], [8.815, 2.083, 1.42]], "O": [[6.599, 5.038, 3.684], [1.51, 7.34, 10.819], [6.3, 2.728, 1.775], [3.003, 7.329, 5.065], [9.539, 5.863, 4.742], [6.107, 9.293, 0.451], [6.12, 4.454, 9.429], [7.498, 10.341, 5.016], [6.56, 0.839, 0.006], [5.88, 7.386, 4.695], [1.736, 9.837, 10.526], [8.843, 8.038, 0.61], [4.161, 0.088, 0.89], [0.088, 4.391, 9.408], [3.813, 8.236, 7.818], [9.494, 3.295, 4.653], [4.275, 7.257, 0.166], [8.111, 7.454, 5.936], [2.15, 0.473, 2.377], [3.793, 4.658, 10.515], [0.325, 8.622, 1.761], [3.402, 4.759, 5.102], [1.961, 1.482, 7.693], [0.81, 4.009, 5.994], [4.057, 10.476, 6.476], [4.003, 4.144, 7.787], [1.871, 6.32, 7.738], [7.412, 0.182, 2.465], [7.061, 0.729, 7.352]], "Si": [[4.583, 3.869, 9.259], [1.666, 8.746, 0.852], [7.228, 1.417, 1.392], [3.714, 0.311, 5.055], [6.909, 5.881, 8.863], [8.311, 7.112, 1.915], [9.25, 7.501, 4.754], [10.348, 8.956, 7.153], [9.37, 4.056, 8.843], [7.409, 10.193, 6.639], [3.432, 10.329, 2.252], [2.941, 6.006, 4.088], [4.711, 9.59, 7.704], [5.783, 6.375, 3.276], [6.556, 7.47, 6.305], [5.345, 10.62, 10.661], [1.054, 0.547, 6.617], [1.501, 2.972, 1.561], [9.762, 1.649, 0.023], [5.793, 7.648, 0.268], [1.065, 0.99, 3.53], [10.34, 3.093, 6.063]], "Y": [[10.842, 6.049, 6.908], [9.559, 9.984, 1.723], [8.403, 8.882, 9.472], [6.376, 9.383, 3.405], [2.754, 3.045, 6.328], [7.746, 4.572, 5.516], [2.838, 5.986, 1.164], [3.799, 6.268, 6.894], [10.336, 6.39, 10.677], [2.597, 0.826, 9.726], [7.769, 4.078, 0.504], [4.829, 3.496, 3.235], [1.317, 8.419, 3.875], [9.014, 1.085, 8.176], [8.793, 1.212, 4.205], [1.807, 8.309, 8.763], [10.623, 4.696, 3.122]]}}, "notes_on_the_results": {"known_limit": "Over the 6 cells of amorphous Si₅₂Y₄₀B₈ oxynitride with 51% N, 3 of the 20 B atoms have only two neighbours. The learned potential's fast quench often leaves such atoms, so boron's coordination here, and the properties that depend on it, needn't be a real glass's."}, "run_times": ["melt and quench on the learned potential PET-MAD-S 1.6 (with VASP's single points, to correct its pressure), 6 runs (101 to 103 atoms): 6,294 to 9,202 s each on 4 vCPUs (AMD EPYC).", "r²SCAN+rVV10 relaxation in VASP, 6 runs (101 to 103 atoms): 278 to 752 s each on 16 vCPUs (AMD EPYC, Intel Xeon).", "r²SCAN response to a field in VASP, 4 runs (101 to 103 atoms): 817 to 1,730 s each on 16 vCPUs (AMD EPYC, Intel Xeon).", "r²SCAN+rVV10 force constants in VASP, 4 runs (101 to 103 atoms): 495 to 542 s each on 16 vCPUs (AMD EPYC).", "r²SCAN+rVV10 elastic constants in VASP, 6 runs (101 to 103 atoms): 568 to 961 s each on 16 vCPUs (AMD EPYC, Intel Xeon).", "HSE06 levels in VASP, 4 runs (101 to 103 atoms): 189 to 311 s each on 16 vCPUs (AMD EPYC).", "r²SCAN optical spectrum in VASP, 4 runs (101 to 103 atoms): 543 to 815 s each on 16 vCPUs (AMD EPYC, Intel Xeon)."]}